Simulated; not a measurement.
{"material": "amorphous Si₄₄H₂₄C₂₀N₁₂ at 2.240 g/cm³", "family": "covalent amorphous films", "design": {"base": "Si", "second": "C", "second_percent": 20, "third": "H", "third_percent": 24, "fourth": "N", "fourth_percent": 12, "packing": 92}, "nominal_atomic_percent": {"C": 20.0, "H": 24.0, "N": 12.0, "Si": 44.0}, "method": "One cell of this glass, which learned potentials quenched from the melt and DFT then relaxed. One cell's values scatter about the glass's. Springs hindered gas molecules from forming while it was hot, and where there is Si they also hinder any O from bonding to C or H. The density is an input. So fast a quench leaves far more dangling bonds than a real film has, and the composition may really crystallise or unmix. VASP then calculated the cells in r²SCAN+rVV10 at one k-point, without spin. A cell counts as relaxed if no force is over 0.15 eV/Å. A learned potential proposes how the ions follow a strain or a field, and directions in which it slides are pinned. That can leave one cell's modulus a fifth too high. The moduli are Voigt's averages, an upper bound. Neighbours are counted within 0.4 Å of the sum of their covalent radii but not across four-membered rings, and their means are over the atoms other than hydrogen. The mean bond length averages each kind of bond's median, and leaves out bonds to hydrogen. The formation energy is from the elements' crystals and molecules, whose runs had their own cutoff and k-meshes, with no correction. The electrons' responses are plain r²SCAN's. The spectrum is of independent electrons on a finer mesh, with the empty bands raised by HSE06's shift. The index is at 633 nm, from ε∞ in a finite field, with that spectrum's dispersion. A defect's absorption can pull a cell's index below √ε∞.", "check_against_measurements": {"summary": "Against measurements on deposited films, at their measured densities, this method's mean error, and its root-mean-square error in a change, were: Young's modulus 15% high and 31% (9 cases, and 4 with no value); index 31% high and 76% (10 cases, and 7 with no value); dielectric constant κ 4% low and 23% (13 cases, and 1 with no value). Over amorphous materials of all sorts, they were 1% high and 2% for 50 bond lengths, and 1% high and 13% for 53 coordination numbers. The index did no better than predicting no change. No formation energy or thermal conductivity was compared.", "properties": {"Young's modulus": {"bar": "missed, with an error in a change of 31%, against a bar of 22% and 143% for predicting no change", "least_change_taken_as_resolved": "37%"}, "dielectric constant κ": {"bar": "missed, with an error in a change of 23%, against a bar of 15% and 40% for predicting no change", "least_change_taken_as_resolved": "27%"}, "mean bond length": {"bar": "missed, with an error in a change of 2.7% among films, against a bar of 2% and 22% for predicting no change", "least_change_taken_as_resolved": "4%"}, "mean coordination number": {"bar": "missed, with an error in a change of 13% (15% among films), against a bar of 10% and 69% for predicting no change", "least_change_taken_as_resolved": "17%"}}, "failed": {"refractive index": "an error in a change of 76%, against a bar of 3.5% and 18% for predicting no change"}}, "atoms_in_the_cell": {"C": 24, "H": 29, "N": 15, "Si": 53}, "density_g_per_cm3": 2.24, "youngs_modulus_gpa": 117.264, "mean_coordination": 3.815, "mean_bond_length_angstrom": 1.91, "formation_energy_ev_per_atom": -0.17, "pressure_gpa": -0.887, "static_dielectric_constant": 8.561, "refractive_index": 2.334, "bulk_modulus_gpa": 70.291, "shear_modulus_gpa": 47.982, "electronic_dielectric_constant": 5.472, "hse06_gap_between_levels_at_gamma_ev": 0.711, "failures": [], "structure_from_the_learned_potential": {"cubic_cell_side_angstrom": 11.433, "positions_angstrom": {"C": [[9.734, 4.112, 0.913], [10.18, 3.669, 7.856], [10.351, 11.12, 4.226], [0.392, 1.448, 6.169], [0.403, 6.291, 1.295], [3.492, 4.234, 10.568], [5.274, 10.693, 5.73], [3.559, 1.795, 5.914], [2.296, 10.707, 4.821], [8.26, 10.243, 6.337], [5.205, 9.355, 11.181], [1.659, 3.194, 8.146], [5.44, 1.586, 10.498], [1.313, 3.354, 1.192], [2.748, 7.438, 11.198], [0.506, 5.081, 10.141], [11.04, 2.183, 10.411], [2.415, 1.194, 10.62], [1.262, 4.91, 3.864], [8.056, 2.695, 9.764], [8.805, 1.916, 5.758], [3.044, 10.489, 1.636], [10.855, 2.63, 3.557], [9.689, 0.63, 8.31]], "H": [[8.394, 7.851, 7.804], [9.529, 6.04, 9.182], [3.819, 4.339, 6.97], [3.234, 9.209, 9.214], [4.773, 7.385, 9.317], [10.298, 8.43, 0.546], [6.852, 7.422, 2.172], [3.759, 8.442, 5.39], [10.579, 8.767, 7.295], [9.394, 9.411, 9.057], [4.008, 11.129, 8.84], [4.954, 5.84, 3.932], [7.222, 4.866, 11.315], [8.183, 4.838, 3.876], [0.143, 7.788, 10.329], [11.364, 6.12, 7.67], [6.431, 8.219, 6.01], [4.002, 2.246, 1.11], [5.185, 6.172, 0.268], [7.451, 5.345, 8.982], [4.29, 7.778, 2.681], [6.186, 9.463, 8.021], [7.484, 8.449, 9.999], [2.536, 5.798, 8.494], [9.428, 6.599, 11.425], [9.265, 6.491, 2.352], [4.282, 3.356, 3.55], [0.432, 10.418, 7.537], [3.13, 9.784, 7.251]], "N": [[4.581, 0.697, 3.404], [6.727, 0.985, 7.721], [2.015, 1.432, 3.5], [3.249, 5.456, 1.887], [4.223, 2.287, 8.476], [9.258, 1.411, 1.344], [10.147, 10.837, 11.002], [0.4, 0.594, 1.412], [7.566, 11.03, 10.019], [8.347, 8.862, 3.728], [7.935, 9.505, 0.925], [7.891, 2.714, 3.003], [6.045, 2.131, 5.197], [5.757, 9.771, 2.685], [7.435, 0.123, 3.917]], "Si": [[5.003, 3.307, 9.665], [9.733, 2.347, 9.101], [3.833, 6.476, 3.189], [5.795, 10.975, 3.921], [9.22, 10.781, 9.559], [9.992, 5.935, 1.187], [0.805, 7.741, 2.366], [11.35, 3.741, 11.371], [9.093, 5.272, 4.952], [6.926, 1.126, 9.506], [2.805, 2.807, 0.211], [2.987, 11.427, 3.214], [6.502, 9.595, 6.584], [7.548, 1.804, 4.422], [7.529, 1.964, 1.452], [1.105, 1.719, 9.336], [1.881, 6.472, 4.462], [4.859, 10.288, 1.217], [1.58, 4.984, 2.112], [8.067, 3.639, 11.418], [0.843, 2.082, 2.475], [1.823, 11.229, 0.397], [5.415, 1.053, 6.479], [7.217, 8.836, 2.365], [9.519, 2.865, 2.34], [9.175, 8.678, 6.848], [10.474, 0.935, 0.242], [0.052, 0.408, 7.712], [6.961, 9.554, 10.845], [0.088, 7.89, 4.54], [2.094, 4.618, 9.284], [8.336, 0.568, 7.03], [11.272, 4.191, 4.621], [10.976, 10.711, 2.472], [9.656, 9.717, 0.838], [0.951, 6.736, 10.987], [3.97, 0.958, 9.584], [4.523, 2.171, 4.372], [0.277, 3.24, 6.839], [5.524, 1.071, 0.834], [2.136, 8.934, 0.932], [3.741, 5.86, 0.27], [8.659, 3.673, 6.695], [1.999, 1.069, 5.277], [7.143, 3.928, 8.62], [10.438, 1.404, 4.924], [10.705, 5.283, 8.713], [0.579, 10.072, 4.394], [8.623, 10.419, 4.499], [3.268, 2.985, 7.256], [4.036, 8.385, 10.155], [9.18, 7.637, 4.768], [3.583, 9.844, 5.849]]}}, "structure_relaxed_by_dft": {"cubic_cell_side_angstrom": 11.433, "positions_angstrom": {"C": [[9.734, 4.12, 0.903], [10.17, 3.67, 7.851], [10.342, 11.105, 4.22], [0.381, 1.453, 6.165], [0.408, 6.27, 1.299], [3.503, 4.241, 10.556], [5.265, 10.691, 5.746], [3.555, 1.799, 5.907], [2.298, 10.696, 4.84], [8.254, 10.241, 6.352], [5.228, 9.305, 11.204], [1.664, 3.205, 8.128], [5.434, 1.591, 10.493], [1.322, 3.342, 1.174], [2.746, 7.44, 11.223], [0.506, 5.088, 10.133], [11.046, 2.196, 10.398], [2.433, 1.206, 10.614], [1.283, 4.907, 3.863], [8.048, 2.704, 9.766], [8.808, 1.923, 5.765], [3.04, 10.469, 1.638], [10.854, 2.634, 3.55], [9.689, 0.639, 8.31]], "H": [[8.353, 7.902, 7.875], [9.539, 6.077, 9.152], [3.831, 4.358, 6.955], [3.178, 9.271, 9.279], [4.717, 7.436, 9.256], [10.278, 8.432, 0.478], [6.849, 7.396, 2.169], [3.771, 8.433, 5.459], [10.555, 8.764, 7.328], [9.398, 9.415, 9.071], [4.021, 11.107, 8.83], [5.011, 5.85, 3.846], [7.239, 4.875, 11.314], [8.209, 4.841, 3.799], [0.125, 7.802, 10.327], [11.39, 6.1, 7.624], [6.428, 8.211, 6.039], [3.964, 2.313, 1.145], [5.202, 6.166, 0.251], [7.46, 5.343, 8.991], [4.287, 7.765, 2.597], [6.18, 9.484, 8.045], [7.545, 8.452, 10.018], [2.54, 5.829, 8.504], [9.434, 6.615, 11.42], [9.272, 6.491, 2.361], [4.267, 3.375, 3.533], [0.444, 10.413, 7.543], [3.128, 9.814, 7.305]], "N": [[4.578, 0.698, 3.41], [6.726, 0.996, 7.725], [1.999, 1.406, 3.494], [3.263, 5.418, 1.881], [4.231, 2.292, 8.462], [9.249, 1.424, 1.32], [10.132, 10.857, 11.007], [0.395, 0.618, 1.4], [7.557, 11.03, 10.031], [8.334, 8.841, 3.76], [7.947, 9.519, 0.961], [7.882, 2.687, 3.003], [6.037, 2.134, 5.208], [5.763, 9.761, 2.704], [7.421, 0.117, 3.952]], "Si": [[4.996, 3.32, 9.656], [9.725, 2.357, 9.099], [3.837, 6.479, 3.17], [5.782, 10.971, 3.944], [9.22, 10.789, 9.558], [9.996, 5.944, 1.186], [0.829, 7.68, 2.423], [11.353, 3.747, 11.368], [9.096, 5.247, 4.914], [6.935, 1.131, 9.502], [2.817, 2.812, 0.204], [2.983, 11.41, 3.219], [6.495, 9.594, 6.6], [7.541, 1.802, 4.438], [7.543, 1.945, 1.449], [1.112, 1.73, 9.33], [1.921, 6.486, 4.473], [4.843, 10.221, 1.248], [1.581, 4.963, 2.106], [8.069, 3.641, 11.432], [0.849, 2.093, 2.467], [1.818, 11.214, 0.371], [5.407, 1.054, 6.48], [7.221, 8.809, 2.387], [9.515, 2.889, 2.347], [9.148, 8.666, 6.877], [10.478, 0.955, 0.228], [0.046, 0.403, 7.693], [6.983, 9.535, 10.864], [0.051, 7.88, 4.524], [2.094, 4.633, 9.269], [8.339, 0.566, 7.026], [11.289, 4.195, 4.603], [11.011, 10.73, 2.472], [9.672, 9.718, 0.837], [0.94, 6.747, 10.991], [3.972, 0.953, 9.563], [4.522, 2.189, 4.366], [0.267, 3.25, 6.824], [5.554, 0.96, 0.774], [2.117, 8.9, 1.006], [3.752, 5.856, 0.282], [8.648, 3.675, 6.677], [1.988, 1.06, 5.273], [7.144, 3.937, 8.611], [10.433, 1.397, 4.908], [10.706, 5.295, 8.688], [0.598, 10.061, 4.356], [8.622, 10.415, 4.515], [3.279, 2.997, 7.237], [4.01, 8.401, 10.154], [9.164, 7.613, 4.809], [3.576, 9.841, 5.893]]}}, "run_times": ["melt and quenches on learned NEPs in LAMMPS, and an anneal on PET-MAD-S 1.6, 6 runs (116 to 122 atoms): 5,813 to 6,096 s each on 4 vCPUs (AMD EPYC).", "r²SCAN+rVV10 relaxation in VASP, 6 runs (116 to 122 atoms): 488 to 865 s each on 16 vCPUs (AMD EPYC, Intel Xeon).", "r²SCAN response to a field in VASP, 3 runs (116 to 121 atoms): 1,033 to 2,322 s each on 16 vCPUs (AMD EPYC).", "r²SCAN+rVV10 force constants in VASP, 3 runs (116 to 121 atoms): 619 to 1,128 s each on 16 vCPUs (AMD EPYC).", "r²SCAN+rVV10 elastic constants in VASP, 6 runs (116 to 122 atoms): 721 to 2,945 s each on 16 vCPUs (AMD EPYC, Intel Xeon).", "HSE06 levels in VASP, 4 runs (116 to 121 atoms): 112 to 185 s each on 16 vCPUs (AMD EPYC).", "r²SCAN optical spectrum in VASP, 4 runs (116 to 121 atoms): 398 to 1,205 s each on 16 vCPUs (AMD EPYC).", "r²SCAN response to a field in VASP, with no result: 95 s on 16 vCPUs (AMD EPYC)."]}